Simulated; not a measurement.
{"formula": "Cr3N2", "space_group": "I4/mmm", "property": "magnetic moments under pressure", "method": {"name": "r²SCAN, from cells of slightly less and more volume with the shape and atoms relaxed, at 0 K", "program": "dft", "known_error": "In our tests of r²SCAN on three strongly magnetic metals, the net moment's fall with pressure was within 12% of the measured one in two of them, but three times too small in YFe₂, and in 29 crystals whose d ln m/d ln V was 1 or more, another meta-GGA found no magnetic order in half, and typically differed by a factor of two in the rest."}, "notes": ["r²SCAN can give V, Cr or Mn moments that are too large, or that the real metal lacks, and may then make it far too soft. In one test, on ten metals in which a third or more of the atoms were of those elements and had at least 1 μB, three bulk moduli were 24 to 43% below the measured ones, and the rest within 18%.", "The remaining notes are on the crystal's structure and ground state.", "r²SCAN can give a metal moments that are too large, or that the real one lacks, and can choose the wrong order.", "r²SCAN puts the magnetic metals Cr, Fe and Co too low in energy beside many of their compounds, so this crystal's energy above the hull may be too high."], "values": {"log_moment_slope_with_log_volume": 1.0, "hydrostatic_bulk_modulus_GPa": 186}, "structure": {"cell": {"a": 2.926, "c": 11.628}, "sites": [["Cr", "2a", 0, 0, 0], ["Cr", "4e", 0, 0, 0.3431], ["N", "4e", 0, 0, 0.1688]], "relaxed_in": "r²SCAN", "starting_structure": "a calculated one from the Alexandria database"}, "ground_state": {"method": "r²SCAN", "program": "dft", "energy_above_hull_meV_per_atom": 83, "magnetic_order": "ferrimagnetic"}, "notes_on_the_results": {"notes": ["With 2% less and more volume (steps of 0.02 in ln V), and the shape and atoms relaxed, in the same magnetic order, the pressure changes by +3.90 and −3.52 GPa, which is a bulk modulus of 186 GPa. Each 1% of volume changes a by 0.31% and c by 0.38%.", "The integral of the spin density's size, which is 1.67 μB per atom, changes by −2.00% when squeezed and by +2.00% when stretched, so d ln m/d ln V is 1.00. The net moment changes by −0.014 and +0.019 μB per formula unit."]}, "run_times": {"this_property": ["r²SCAN relaxation in a fixed cell, 7 runs (5 atoms, 1,728 k-points, spin-polarised): from 8 s (2 steps) to 25 s (4 steps) on 16 vCPUs (Intel Xeon), summing to 92 s."]}}